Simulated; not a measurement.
{"formula": "KZnGaBr4", "space_group": "P2_1/m", "property": "spin–orbit splittings at the band edges", "method": {"name": "r²SCAN with spin–orbit coupling", "program": "dft", "known_error": "In our tests on 11 semiconductors with no atom heavier than tellurium, r²SCAN's split-off energies were typically 5% under the measured ones (in Carrier and Wei, arXiv:cond-mat/0403409), while its gaps are usually too narrow, and its spin splittings have had only one test against measurement (Sakano et al., arXiv:1205.3005)."}, "notes": ["The bands, and so the gap, were made self-consistent with spin–orbit coupling, with no atom moved.", "The crystal has an inversion, which with time reversal keeps every level twofold, so no band's spins are split.", "Coordinates of k are in the reciprocal axes of the conventional cell.", "The remaining notes are on the crystal's structure and ground state.", "The gap of a halide in r²SCAN+rVV10 is typically 25 to 35% too narrow, by our tests."], "structure": {"cell": {"a": 7.074, "b": 7.235, "c": 8.759, "beta": 108.39}, "sites": [["K", "2e", 0.2121, 0.25, 0.0445], ["Zn", "2e", 0.7764, 0.25, 0.212], ["Ga", "2e", 0.2525, 0.25, 0.552], ["Br", "2e", 0.5705, 0.25, 0.3809], ["Br", "2e", 0.6118, 0.25, 0.9281], ["Br", "4f", -0.0129, 0.4964, 0.7197]], "relaxed_in": "r²SCAN+rVV10", "starting_structure": "a calculated one from the Alexandria database"}, "values": {"r²SCAN_gap_without_the_coupling_eV": 3.84, "r²SCAN_gap_with_the_coupling_eV": 3.82, "valence_top_at": "near k = (0, 0.42, 0.5)", "conduction_bottom_at": "zone-boundary point k = (0, 0, 0.5)", "valence_spin_splitting_meV": 0, "valence_spin_splitting_coefficient_α_eV_Å": 0, "conduction_spin_splitting_meV": 0, "conduction_spin_splitting_coefficient_α_eV_Å": 0}, "ground_state": {"method": "r²SCAN+rVV10", "program": "dft", "energy_above_hull_meV_per_atom": 69, "magnetic_order": "none"}, "notes_on_the_results": {"notes": ["Without the coupling, neither edge is a threefold level that lies clear of the other bands, so no split-off energy is given."]}, "run_times": {"this_property": ["r²SCAN single point (14 atoms, 24 k-points): 12 s on 4 vCPUs (Intel Xeon).", "r²SCAN single point (14 atoms, 96 k-points): 9 s on 16 vCPUs (Intel Xeon).", "r²SCAN single point with band energies, 3 runs (14 atoms, 24 k-points): from 10 s (bands at 46 k-points) to 17 s (bands at 75 k-points) on 16 vCPUs (Intel Xeon), summing to 43 s.", "r²SCAN+SOC single point with band energies (14 atoms, 24 k-points, with a search for the band edges over many further k-points): 20 s on 16 vCPUs (Intel Xeon).", "Together these used 20 vCPU-minutes."]}}